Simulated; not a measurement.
{"formula": "Mn3WO6", "space_group": "R3", "property": "magnetic ordering temperature, exchange couplings and magnons", "method": {"name": "r²SCAN linear response, with a classical Monte Carlo", "program": "The DFT code and UppASD 6.0.2"}, "notes": ["These values belong to the calculated collinear order, which may well not be the real one, and another order would have others.", "The spins are turned slightly, with all the electrons free to relax, and the energy is mapped on E = −Σ J e·e over pairs of unit vectors, so a positive J favours parallel spins.", "The response leaves out the U with which the crystal was relaxed.", "The model leaves out anisotropy, which can hold a collinear order against a small gain.", "The Curie–Weiss temperature is much rougher than an ordering temperature, and can have the wrong sign where couplings compete.", "A coupling's neighbours are the number of such pairs that an atom of its first site has, on average.", "With the same couplings, quantum spins S would have mean-field and Curie–Weiss temperatures (S + 1)/S times as large as these classical ones.", "An element's sites are numbered as they come in the structure.", "The values leave out spin–orbit coupling.", "The remaining notes are on the crystal's structure and ground state.", "In our tests on oxides of divalent Mn or Ni, the gap in r²SCAN with a U was mostly too narrow, by up to 1.8 eV.", "r²SCAN+U can choose the wrong magnetic order, or give one to a crystal that really has none."], "caution": "Some of these results are doubtful; see the notes after them.", "values": {"curie_temperature_K": null, "mean_field_temperature_K": null, "curie_weiss_temperature_K": -311, "model_keeps_the_order": false, "magnon_bandwidth_meV": null, "mean_spins_with_what_they_induce_μB": {"Mn1": 4.93, "Mn2": 4.96, "Mn3": 4.97}, "chief_couplings": [{"pair": "Mn2–Mn3", "distance_Å": 3.17, "neighbours": 3, "spins": "parallel", "J_meV": -5.3}, {"pair": "Mn2–Mn3", "distance_Å": 3.93, "neighbours": 1, "spins": "parallel", "J_meV": -2.5}, {"pair": "Mn1–Mn2", "distance_Å": 3.17, "neighbours": 1, "spins": "opposed", "J_meV": -3.2}, {"pair": "Mn1–Mn2", "distance_Å": 3.43, "neighbours": 3, "spins": "opposed", "J_meV": -13.3}, {"pair": "Mn1–Mn3", "distance_Å": 3.82, "neighbours": 3, "spins": "opposed", "J_meV": -7.0}, {"pair": "Mn1–Mn3", "distance_Å": 3.91, "neighbours": 3, "spins": "opposed", "J_meV": -4.1}, {"pair": "Mn3–Mn3", "distance_Å": 5.61, "neighbours": 6, "spins": "parallel", "J_meV": -2.0}]}, "structure": {"cell": {"a": 5.325, "c": 14.071}, "sites": [["Mn", "3a", 0, 0, 0], ["Mn", "3a", 0, 0, 0.2254], ["Mn", "3a", 0, 0, 0.505], ["W", "3a", 0, 0, 0.7167], ["O", "9b", 0.011, 0.3783, 0.4489], ["O", "9b", 0.0575, 0.6812, 0.2903]], "relaxed_in": "r²SCAN+U (U = 1.7 eV on Mn and 3 eV on W)", "starting_structure": "a calculated one from the Open Quantum Materials Database"}, "ground_state": {"method": "r²SCAN+U", "program": "dft", "energy_above_hull_meV_per_atom": 9, "magnetic_order": "ferrimagnetic"}, "notes_on_the_results": {"notes": ["In this calculation it is an insulator. The moment on W (0.20 μB) counts as induced, and not as a spin. Induced moments are by Hirshfeld's partitioning.", "All of one atom's couplings add up to: Mn1 +77.4, Mn2 +9.61, Mn3 −7.32 meV. In such a sum each counts as positive where it favours this order. The model fades them out between 7 and 14 Å, and each sum is of the faded ones, though the chief couplings are given whole. In the model, parallel spins lie 53 meV per spin above this order, with the structure held.", "Cooled in UppASD, the model ends in a spiral or canted state, 3.4 meV per spin below this order. That gain is 20.2% of the cooled state's energy. In that state the Mn2–Mn3 pairs at 3.17 Å that are parallel in this order have a mean cosine of −0.08, and the Mn1–Mn3 pairs at 3.82 Å that are opposed in this order have a mean cosine of −0.15.", "In a classical Monte Carlo (UppASD) the cooled state orders at 64 K, against 163 K in mean field. Since that state isn't the collinear order that was calculated, neither of its temperatures is given as a value. Couplings from small turns may not hold so far from the calculated order, so they suggest only that turning some spins would lower it. In a ferrimagnet the Curie–Weiss temperature describes only the susceptibility far above the transition, and says little about the transition itself.", "The response is on a k-mesh of 196 points, with a smearing of 0.05 eV.", "For Cr, Mn, Fe and Ni, r²SCAN's couplings are usually too strong (judging by Alaei et al., arXiv:2504.15764). Classical spins order too low, which partly hides that in the temperature."]}, "run_times": {"this_property": ["r²SCAN single point (10 atoms, 5×5×5 k-mesh, spin-polarised, light settings): 9 s on 4 vCPUs (AMD EPYC).", "r²SCAN single point with exchange couplings (10 atoms, 196 k-points, spin-polarised): 12 min on 4 vCPUs (Intel Xeon).", "UppASD, classical Heisenberg Monte Carlo temperature scan with the model's ground state (3 spins and 423 couplings per cell, supercells of some thousands of spins): 3.4 min on 2 vCPUs (AMD EPYC).", "Together these used 53 vCPU-minutes."]}}